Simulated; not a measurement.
{"formula": "KAl5S8", "space_group": "C2/m", "property": "spin–orbit splittings at the band edges", "method": {"name": "r²SCAN with spin–orbit coupling", "program": "dft", "known_error": "In our tests on 11 semiconductors with no atom heavier than tellurium, r²SCAN's split-off energies were typically 5% under the measured ones (in Carrier and Wei, arXiv:cond-mat/0403409), while its gaps are usually too narrow, and its spin splittings have had only one test against measurement (Sakano et al., arXiv:1205.3005)."}, "notes": ["The bands, and so the gap, were made self-consistent with spin–orbit coupling, with no atom moved.", "The crystal has an inversion, which with time reversal keeps every level twofold, so no band's spins are split.", "Coordinates of k are in the reciprocal axes of the conventional cell.", "The remaining notes are on the crystal's structure and ground state.", "The gap in r²SCAN is typically 20 to 30% too narrow, by our tests."], "values": {"r²SCAN_gap_without_the_coupling_eV": 2.76, "r²SCAN_gap_with_the_coupling_eV": 2.76, "valence_top_at": "near k = (0.23, 0.08, −0.02)", "conduction_bottom_at": "near k = (0.96, 0.37, −0.5)", "valence_spin_splitting_meV": 0, "valence_spin_splitting_coefficient_α_eV_Å": 0, "conduction_spin_splitting_meV": 0, "conduction_spin_splitting_coefficient_α_eV_Å": 0}, "structure": {"cell": {"a": 17.749, "b": 3.538, "c": 8.719, "beta": 105.35}, "sites": [["K", "2a", 0, 0, 0], ["Al", "2d", 0, 0.5, 0.5], ["Al", "4i", 0.1524, 0, 0.4495], ["Al", "4i", 0.2069, 0, 0.8423], ["S", "4i", 0.0805, 0, 0.6415], ["S", "4i", 0.2611, 0, 0.3464], ["S", "4i", 0.3327, 0, 0.0173], ["S", "4i", 0.4209, 0, 0.687]], "relaxed_in": "r²SCAN", "starting_structure": "a calculated one, made by putting other elements into a structure from the Materials Project or the Crystallography Open Database and relaxing it with the learned potential PET-OMat"}, "ground_state": {"method": "r²SCAN", "program": "dft", "energy_above_hull_meV_per_atom": 43, "magnetic_order": "none"}, "notes_on_the_results": {"notes": ["Without the coupling, neither edge is a threefold level that lies clear of the other bands, so no split-off energy is given."]}, "run_times": {"this_property": ["r²SCAN+SOC single point with band energies (14 atoms, 60 k-points, with a search for the band edges over many further k-points): 13 s on 16 vCPUs (AMD EPYC)."]}}